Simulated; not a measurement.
{"property": "binding of a point defect to a dislocation", "host": "SiC", "host_structure": "4H", "dislocation": "basal 90° Shockley partial", "burgers_vector": "1/3⟨1-100⟩, 1.78 Å long", "line": "⟨11-20⟩", "glide_plane": "(0001)", "core": "C core", "form": "glide set, with the double-period reconstruction", "defect": "C vacancy", "series": ["Substitutes for C, and its vacancy, at the basal 90° Shockley partial (C core; double period) in 4H-SiC, by defect", "C vacancy at the dislocations of 4H-SiC, by dislocation"], "definition": "The defect's energy in the perfect crystal less that at its best place found at the core, each over the same cell without it, so that a positive value means attraction. The defect is defined by the atoms added and removed, and may take any shape. The main value has the Fermi level at the middle of each method's own gap, and on each side the charge that HSE06 makes stable there, among those found. The cores' own bands keep their filling.", "cell": "A periodic cell of 896 atoms, 12.3 Å long along the line, has two straight dislocations of opposite sign, joined by a ribbon of single Shockley stacking fault. Each lies 19 Å from the nearest other, and the cell was strained to cancel its mean stress, except along the line. The two cores are chemically unlike. One dislocation takes the defect.", "method": "Plane-wave PAW DFT in our DFT code, at 0 K, with no vibrations or spin–orbit coupling. Every run has a cutoff of 330 eV (the middle of its fade, and below the program's default for many elements) and Gaussian smearing of 0.01 eV. r²SCAN relaxed the structures, at its own lattice. The values in HSE06 and a dielectric-dependent r²SCAN hybrid (15.1% exact exchange, which is 1/ε∞ in r²SCAN) are single points on those. Each supercell's energy follows our DFT code's search for lower electronic states, magnetic ones included. The reference is a perfect supercell of 896 atoms with the same length along the line. Forces are under 0.02 eV/Å, at the k-point (¼, ¼, ¼). Charged cells have Kumagai and Oba's correction, with r²SCAN's static permittivity (a mean of 10.0), and the two cells are aligned by the potential at the atoms farthest from the cores. A charge counts only where our own test finds its carriers bound to the defect, and not spread through the cell or along a core. A carrier that only a hybrid's own relaxation would trap is missed.", "search": "At the core the learned potential PET-MAD made 66 relaxations, from unlike sites and from random leaps. At each charge of the main search another learned potential relaxed 46 starts. In 112 more in all, a neighbour had filled the vacancy. DFT relaxed 28 structures: the lowest of those and some sites picked for their strain or bonding, and at other charges its own lowest and some with a bond opened. The perfect crystal was searched likewise, with 13 in DFT.", "known_errors": "This kind of calculation missed its small check against measurements. In Si, r²SCAN binds neutral O 44% and neutral B 90% more strongly than measured, and neutral Au 53% more weakly, though measurements average over sites. A weaker check of sites, mostly against images of nitride alloys, passed with 9 of 10: in eight cases in GaN, AlN and diamond (four from one experiment) r²SCAN puts the solute on the observed side of the core, as its size alone would, and in GaN it picks the dislocation that gathers more Al, but not the one that gathers more Mg. Binding energies in other hosts, and the charge levels, are unchecked. In 15 repeats, a cell with 1.8 times the atoms changed r²SCAN's binding by 0.025 eV (3%) on average, and by up to 0.08 eV (20%) for a charged dopant in GaAs. In 5, a longer line changed it by 0.016 eV (1%) on average. In 29 random cases, two searches from different seeds, one twice as wide and neither with exchanges of atoms, gave main values within 0.05 eV in 25. For a vacancy and an interstitial in SiC they differed by 0.6 and 0.7 eV (19 and 66%). In 6 cases the energy at some charge differed by over 0.1 eV, so the other charges and the levels are less sure. On 67 bindings in 14 semiconductors, r²SCAN in VASP differed by 0.024 eV (2%) on average, and at most by 0.18 eV (43%), for Cu in InP. That leaves out five in which VASP ended in another spin state, and those in which it gave no value. In 58 tests of r²SCAN, PBEsol and RPBE on small cells, these settings gave forces within 0.5% of those at 600 eV with the default cores.", "charge": {"at_the_core": 0, "in_the_perfect_crystal": 2}, "binding_energy_eV": {"r²SCAN": 3.63, "HSE06": 3.32, "dielectric-dependent r²SCAN hybrid": 3.57}, "agreement": "All find attraction. They span 0.31 eV, or 9% of their mean size.", "by_charge": {"+2": {"r²SCAN at the core": "1 C + 1 Si at 1.72–1.73 Å from the defect's middle, 0.0 μB", "r²SCAN in the perfect crystal": "4 Si at 2.00–2.07 Å from the defect's middle, 0.0 μB", "binding_eV": {"r²SCAN": 1.52, "HSE06": 1.5}}, "+1": {"r²SCAN at the core": "1 Si + 1 C at 0.55–1.90 Å from the defect's middle, 1.0 μB", "r²SCAN in the perfect crystal": "4 Si at 1.91–1.94 Å from the defect's middle, 1.0 μB", "binding_eV": {"r²SCAN": 2.6, "HSE06": 2.54}}, "0": {"r²SCAN at the core": "3 Si + 1 C at 1.67–1.97 Å from the defect's middle, 0.0 μB", "r²SCAN in the perfect crystal": "4 Si at 1.82–1.86 Å from the defect's middle, 0.0 μB", "binding_eV": {"r²SCAN": 3.69, "HSE06": 3.59}}, "−1": {"r²SCAN at the core": "a central Si with 3 C + 1 Si at 2.00–2.44 Å, 1.0 μB", "r²SCAN in the perfect crystal": "4 Si at 1.52–1.87 Å from the defect's middle, 1.0 μB", "binding_eV": {"r²SCAN": 3.78, "HSE06": 3.69}}, "−2": {"r²SCAN at the core": "1 Si + 2 C at 0.85–2.02 Å from the defect's middle, 0.0 μB", "r²SCAN in the perfect crystal": "4 Si at 1.18–1.86 Å from the defect's middle, 0.0 μB", "binding_eV": {"r²SCAN": 4.16, "HSE06": 4.07}}}, "charge_levels": {"about": "Transitions between the charges that count, in eV above the perfect crystal's valence edge, so with no shallow, hydrogen-like ones. HSE06 has only the charges that r²SCAN makes stable, or nearly so, in or near its gap, at the core or in the crystal. The core's are given only within the window in which the clean core stays neutral, as judged by the clean array's bands and by opening a bond to trap two carriers.", "r²SCAN": {"crystal's_gap": 2.61, "in_the_perfect_crystal": {"+2/+1": 1.23, "+1/0": 1.44, "0/−1": 2.24, "−1/−2": 2.36}, "window": [0.48, 2.4], "at_the_core": {"0/−2": 2.07}, "binding_eV_with_the_Fermi_level_at_the_window's_ends": [1.98, 4.16]}, "HSE06": {"crystal's_gap": 3.14, "in_the_perfect_crystal": {"+2/+1": 1.67, "+1/0": 1.73, "0/−1": 2.73, "−1/−2": 2.74}, "window": [0.49, 2.91], "at_the_core": {"+2/+1": 0.63, "+1/0": 0.69, "0/−2": 2.49}, "binding_eV_with_the_Fermi_level_at_the_window's_ends": [1.5, 4.07]}}, "by_place": {"about": "r²SCAN's binding at each unlike place that it relaxed, with the charge 0 there and in the perfect crystal. The crystal has hexagonal and cubic sites, and the reference is the lower, so a place of the other sort includes their difference.", "columns": ["x from the core's middle (Å)", "y", "the clean site's volume (% over the crystal's)", "nearest atoms", "binding (eV)"], "rows": [[-0.6, -0.1, -5.6, "3 Si + 1 C at 1.67–1.97 Å from the defect's middle", 3.69], [0.6, -0.1, -4.7, "3 Si + 1 C at 1.65–2.01 Å from the defect's middle", 3.69], [-6.2, 10.2, 0.0, "4 Si at 1.82–1.88 Å from the defect's middle", 0.05, "between the dislocations"]]}, "structures_in_r²SCAN": {"about": "Of the main states. Atoms are given in Å from the middle of the defect, with z along the line, and at the core y normal to (0001). The crystal's nearest neighbours are 1.89 Å apart.", "clean_core": {"period_ang": 6.16, "in_6.16_ang_of_line": {"rings_of_3_4_5_or_7_atoms": {"5": 4, "7": 8}, "atoms_without_their_four_usual_neighbours": {"C bonded to 1 C and 3 Si": 4}}, "shortest_and_longest_bonds_ang": {"Si–C": [1.82, 2.0], "C–C": [1.68, 1.69]}, "least_and_greatest_bond_angle_deg": [92, 136]}, "at_the_core": {"ang_from_the_core's_middle": 0.6, "side": "level with its middle", "clean_site's_Voronoi_volume_percent_over_the_crystal's": -5.6, "clean_site's_neighbours": {"C": 1, "Si": 3}, "electron's_potential_energy_at_the_clean_site_over_the_far_atoms'_eV": -0.82, "nearest_atoms": "3 Si + 1 C at 1.67–1.97 Å from the defect's middle", "ang_off_its_site": 0.0, "host_atoms_that_moved_over_0.3_bonds": 0, "moment_added_to_the_cell_muB": 0.0, "atoms": ["Si 0.79 0.67 -1.31", "C -1.49 0.13 -0.99", "Si 0.64 -1.73 0.61", "Si 0.20 0.57 1.87", "Si -2.39 0.79 0.55", "C -0.13 -2.37 -1.00", "C -1.62 0.12 2.12", "Si -1.84 -1.72 -0.98", "C 2.69 0.07 -0.84", "C 0.62 2.57 -1.03", "C -0.19 -2.48 2.10", "C 0.54 2.53 2.01", "Si -0.35 3.23 0.51", "Si 0.70 -1.85 -2.64", "Si -1.88 -1.77 2.12", "C 1.16 -0.04 -3.15"]}, "in_the_perfect_crystal": {"nearest_atoms": "4 Si at 2.00–2.07 Å from the defect's middle", "ang_off_its_site": 0.0, "host_atoms_that_moved_over_0.3_bonds": 0, "moment_added_to_the_cell_muB": 0.0, "charge_correction_eV": 0.28, "atoms": ["Si -0.94 0.67 -1.63", "Si -0.94 0.67 1.63", "Si 1.88 0.67 0.00", "Si 0.00 -2.07 0.00", "C 2.65 -0.01 1.54", "C -2.66 -0.01 -1.52", "C -2.66 -0.01 1.52", "C 2.65 -0.01 -1.54", "C 0.01 -0.01 -3.07", "C 0.01 -0.01 3.07", "C 0.89 -2.50 -1.54", "C 0.89 -2.50 1.54", "C -1.78 -2.50 0.00", "C -0.89 2.52 -1.53", "C -0.89 2.52 1.53", "C 1.77 2.52 0.00", "Si 0.00 3.16 0.00"]}}, "run_times": ["r²SCAN relaxation of the host alone in the dipole's cell, with a search for lower electronic states, in our DFT code (896 atoms): 516 s on 32 vCPUs (AMD EPYC).", "a search of a defect's sites and shapes, with the learned potential PET-MAD, 2 runs (896 atoms): 217 to 375 s each on 16 vCPUs (AMD EPYC, Intel Xeon).", "r²SCAN relaxation of the defect in the dipole's cell, with a search for lower electronic states, in our DFT code, 27 runs (895 atoms): 728 to 4,974 s each on 32 vCPUs (AMD EPYC, Intel Xeon).", "relaxations with a learned potential, and not DFT, 19 runs (895 atoms): 6 to 19 s each on one shared H100.", "r²SCAN relaxation of the defect in the dipole's cell, with a search for lower electronic states, in our DFT code (895 atoms): 35 s on one H100.", "HSE06 single point of the defect in the dipole's cell, with a search for lower electronic states, in our DFT code, 5 runs (895 atoms): 59 to 64 s each on one H100.", "HSE06 single point of the host alone in the dipole's cell, with a search for lower electronic states, in our DFT code (896 atoms): 58 s on one H200.", "r²SCAN relaxation of carriers that the clean core traps, in the dipole's cell, with a search for lower electronic states, in our DFT code, 2 runs (896 atoms): 707 to 1,144 s each on 32 vCPUs (AMD EPYC).", "HSE06 single point of carriers that the clean core traps, in the dipole's cell, with a search for lower electronic states, in our DFT code (896 atoms): 91 s on one H200.", "dielectric-dependent r²SCAN hybrid single point of the defect in the dipole's cell, with a search for lower electronic states, in our DFT code (895 atoms): 85 s on one H100.", "dielectric-dependent r²SCAN hybrid single point of the host alone in the dipole's cell, with a search for lower electronic states, in our DFT code (896 atoms): 86 s on one H100.", "r²SCAN relaxation of the host alone in the perfect supercell, with a search for lower electronic states, in our DFT code (896 atoms): 455 s on 32 vCPUs (AMD EPYC).", "r²SCAN relaxation of the defect in the perfect supercell, with a search for lower electronic states, in our DFT code, 11 runs (895 atoms): 725 to 3,381 s each on 32 vCPUs (AMD EPYC, Intel Xeon).", "r²SCAN relaxation of the defect in the perfect supercell, with a search for lower electronic states, in our DFT code, 2 runs (895 atoms): 45 to 78 s each on one H100.", "HSE06 single point of the defect in the perfect supercell, with a search for lower electronic states, in our DFT code, 5 runs (895 atoms): 57 to 67 s each on one H200.", "HSE06 single point of the host alone in the perfect supercell, with a search for lower electronic states, in our DFT code (896 atoms): 61 s on one H200.", "dielectric-dependent r²SCAN hybrid single point of the defect in the perfect supercell, with a search for lower electronic states, in our DFT code (895 atoms): 78 s on one H200.", "dielectric-dependent r²SCAN hybrid single point of the host alone in the perfect supercell, with a search for lower electronic states, in our DFT code (896 atoms): 88 s on one H100."]}